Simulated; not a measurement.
{"formula": "CuMg2O3", "space_group": "C2/m", "property": "dielectric response", "method": {"name": "r²SCAN finite displacements for the vibrations and the Born charges, by forces and Berry phases, and HSE06 perturbation theory for the electronic permittivity, at 0 K, in its magnetic order and averaged over that order's domains", "program": "dft", "known_error": "In our tests of this method on magnetic insulators in which HSE06 gave a value, most of them with a U, the electronic permittivity was typically 5% from the measured one (12 crystals, whose mean errors reached 10%), and the static one typically 7% (15, many measured at room temperature, whose mean errors reached 21%)."}, "notes": ["Perturbation theory here doesn't take r²SCAN with spin, so the electronic permittivity is HSE06's, on the same structure.", "The indices and the reflectance, at normal incidence, hold well below the gap and above the vibrations, and the polarisability is by Clausius and Mossotti's relation. A single permittivity is a mean over directions, and the single index and the reflectance follow from the mean electronic permittivity. The principal indices are listed lowest first, and the birefringence is their spread.", "Tensors have x along a and y in the plane of a and b, and a Born tensor is that of the atom at its site's listed position, with a row for each direction of the field. An element's sites are numbered in the structure's order.", "The listed frequencies are harmonic, at Γ and transverse, with each degenerate set given once. Stability away from Γ wasn't calculated.", "The remaining notes are on the crystal's structure and ground state.", "r²SCAN can choose the wrong magnetic order, or give one to a crystal that really has none."], "caution": "Some of these results are doubtful; see the notes after them.", "values": {"static_permittivity": 12.7, "electronic_permittivity": 3.86, "ionic_permittivity": 8.86, "refractive_index": 1.97, "principal_refractive_indices": [1.834, 1.954, 2.101], "birefringence": 0.267, "reflectance_below_the_gap": 0.106, "electronic_polarisability_Å3_per_formula_unit": 6.61, "static_permittivity_tensor": [[11.8, 0, 4.4], [0, 10.6, 0], [4.4, 0, 15.8]], "electronic_permittivity_tensor": [[3.73, 0, -0.18], [0, 4.41, 0], [-0.18, 0, 3.46]], "born_charges_e": [{"site": "Cu", "mean": 1.95, "tensor": [[1.8, 0, -0.25], [0, 2.33, 0], [-0.19, 0, 1.73]]}, {"site": "Mg", "mean": 2.08, "tensor": [[2.2, 0, 0.02], [0, 1.98, 0], [-0.01, 0, 2.05]]}, {"site": "O1", "mean": -2.0, "tensor": [[-1.59, 0, -0.14], [0, -2.76, 0], [-0.08, 0, -1.64]]}, {"site": "O2", "mean": -2.06, "tensor": [[-2.31, 0, 0.18], [0, -1.76, 0], [0.15, 0, -2.1]]}], "infrared_active_frequencies_cm-1": [168, 221, 261, 304, 349, 426, 476, 503, 553], "permittivity_that_each_adds": [0.17, 3.77, 0.1, 0.71, 0.57, 1.83, 1.51, 0.11, 0.09], "other_optical_frequencies_cm-1": [261, 366, 379, 420, 518, 542], "highest_polar_longitudinal_frequency_cm-1": 728}, "structure": {"cell": {"a": 9.27, "b": 4.115, "c": 3.043, "beta": 102.52}, "sites": [["Cu", "2a", 0, 0, 0], ["Mg", "4i", 0.3323, 0, 0.3323], ["O", "2b", 0, 0.5, 0], ["O", "4i", 0.1732, 0, 0.7184]], "relaxed_in": "r²SCAN", "starting_structure": "a calculated one from the Open Quantum Materials Database"}, "ground_state": {"method": "r²SCAN", "program": "dft", "energy_above_hull_meV_per_atom": 60, "magnetic_order": "antiferromagnetic"}, "notes_on_the_results": {"notes": ["Of the 8.86 that the ions add to the mean permittivity, 3.77 comes from the vibration at 221 cm⁻¹ (kinetic energy 76% O and 21% Mg), 1.83 from that at 426 cm⁻¹ (72% O and 24% Mg) and 1.51 from that at 476 cm⁻¹ (73% O and 19% Mg). The lowest vibration that adds 0.1 or more is at 168 cm⁻¹ (57% Cu, 28% Mg and 15% O), and adds 0.17. The polar vibrations' mean frequency, weighted by what each adds and taken over inverse squares, is 279 cm⁻¹.", "The lowest optical vibration's kinetic energy is 57% Cu, 28% Mg and 15% O, and the highest one's 91% O.", "Where the gap without exact exchange is narrow or closed, as it is here, HSE06's electronic permittivity can be far off.", "The structure's symmetry forbids piezoelectricity.", "For comparison, the crystal was relaxed again and calculated wholly in PBEsol, with a U of 7 eV on Cu. Its volume there is 0.1% smaller. Its gap on the k-mesh is then 1.42 eV. That gives a mean electronic permittivity of 5.33 and a static one of 14.3, with the lowest vibration at 163 cm⁻¹. That relaxation, and any run in PBEsol with phonons or Berry phases, count in this record's times, but not in its values.", "The remaining notes are on the crystal's structure and ground state.", "The crystal's relaxation began in space group Immm with 6 atoms in the primitive cell, and didn't keep that symmetry.", "Against the structure on which the magnetic orders were first compared, the lowest one's relaxation strains the crystal by up to 7.3% and shifts atoms by up to 0.14 Å.", "Without a U, the gap in r²SCAN of a compound with moments on an open d shell can be several times too narrow."]}, "run_times": {"this_property": ["r²SCAN finite-difference Γ-point phonons with their ground state (24 atoms, 120 k-points, spin-polarised): 10 min on 16 vCPUs (AMD EPYC).", "r²SCAN single point with Berry-phase polarisation, 37 runs (24 atoms, 210 k-points, spin-polarised): 25 to 84 s each on 16 vCPUs (AMD EPYC), summing to 38 min.", "HSE06 single point (24 atoms, 36 k-points, spin-polarised): 43 s on 16 vCPUs (AMD EPYC).", "HSE06 DFPT permittivity and Born charges with their ground state (24 atoms, 36 k-points, further k-points of its own for the field's response, spin-polarised): 12 min on 32 vCPUs (AMD EPYC).", "PBEsol+U single point, 4 runs (24 atoms, spin-polarised): from 13 s (36 k-points, light settings) to 19 s (45 k-points) on 4 vCPUs (AMD EPYC), summing to 62 s.", "PBEsol+U single point (24 atoms, 175 k-points, spin-polarised): 26 s on 16 vCPUs (AMD EPYC).", "PBEsol+U search for the lowest filling of the orbitals, 2 runs (24 atoms, 12 k-points, spin-polarised, light settings): 12 to 16 s each on 4 vCPUs (AMD EPYC).", "PBEsol+U relaxation (24 atoms, 45 k-points, spin-polarised, 6 steps): 14 s on 16 vCPUs (AMD EPYC).", "PBEsol+U single point with band energies, 3 runs (24 atoms, 175 k-points, spin-polarised): from 23 s (bands at 15 k-points) to 38 s (bands at 156 k-points) on 16 vCPUs (AMD EPYC), summing to 95 s.", "PBEsol+U DFPT Γ-point phonons, permittivity and Born charges with their ground state (24 atoms, 72 k-points, further k-points of its own for the field's response, spin-polarised): 3.5 min on 16 vCPUs (AMD EPYC).", "Together these used 21 vCPU-hours."]}}